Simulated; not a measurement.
{"formula": "Sr2TiO4", "space_group": "I4/mmm", "property": "the electronic and static permittivities, Born charges and optical vibrations at Γ", "method": {"name": "the dielectric response, starting from the crystal as relaxed in PBE+D3", "program": "our DFT code", "run_in": "PBE+D3", "as_run": ["Our DFT code calculated the response to a field and the vibrations at Γ by perturbation theory in PBE+D3, for the relaxed crystal."], "by_quantity": ["birefringence: PBE+D3, of the electrons alone, at long wavelengths; in size", "refractive index: PBE+D3, of the electrons alone, at long wavelengths"], "in_general": "Perturbation theory gives the electronic permittivity and, except in most magnets, the Born charges. Where it can't take the ground state's functional, another stands in. Harmonic vibrations give the ions' part. Against measurements, r²SCAN's electronic permittivity was typically 5% off (HSE06's 2%), at worst 31% high or 66% low, and the top frequency 3%. Across 120 crystals, r²SCAN's static permittivity was typically 4% off below 20, and 21% above. Our DFT code gives the electrons' response and force constants. A repeat uses VASP. Our own scripts take slopes where runs give only forces or Berry phases, impose symmetry and sum rules, find the modes, and apply Gonze and Lee's formulas."}, "notes": ["Our DFT code calculated the response to a field and the vibrations at Γ by perturbation theory in PBE+D3, for the relaxed crystal."], "structure": {"cell": {"a": 3.888, "c": 12.563}, "sites": [["Sr", "4e", 0, 0, 0.3543], ["Ti", "2a", 0, 0, 0], ["O", "4c", 0, 0.5, 0], ["O", "4e", 0, 0, 0.1589]], "relaxed_in": "PBE+D3", "starting_structure": "a measured one from the Crystallography Open Database"}, "values": {"electronic_permittivity": 4.98, "static_permittivity": 69.3, "refractive_index": 2.231, "birefringence": 0.068, "lowest_optical_vibration_at_Γ_in_cm⁻¹": 114, "highest_vibration_at_Γ_without_the_longitudinal_shift_in_cm⁻¹": 551, "highest_vibration_at_Γ_with_the_longitudinal_shift_in_cm⁻¹": 718}, "notes_on_the_results": {"notes": ["Electronic permittivity ε∞, with the ions held: 5.08 in the plane of a and b and 4.78 along c, with a mean of 4.98. Well below the gap and above the vibrations, the mean gives a refractive index of 2.231, and the birefringence is 0.068, with the lower index for a field along c.", "Born charges in e, as means over directions: Sr +2.50, Ti +6.40 (principal values +5.14, +7.03 and +7.03), O1 −3.04 (principal values −5.57, −2.03 and −1.53), O2 −2.65 (principal values −3.78, −2.09 and −2.09).", "Static permittivity, with the ions free and the cell held: 93.8 in the plane of a and b and 20.3 along c, with a mean of 69.3. Of the 64.3 that the ions add to the mean, 49.3 comes from the vibration at 125 cm⁻¹ (kinetic energy 79% O and 19% Sr) and 7.60 from that at 180 cm⁻¹ (81% Ti and 18% Sr). The polar vibrations' mean frequency, weighted by what each adds and taken over inverse squares, is 136 cm⁻¹.", "Optical vibrations at Γ, without the longitudinal shift, in cm⁻¹: 114 (×2), 125* (×2), 180* (×2), 203, 212*, 228* (×2), 269 (×2), 298, 334*, 478*, 541* (×2), 551. Those marked * are infrared-active. The lowest one's kinetic energy is 99% Sr, and the highest one's 100% O. With the field that a long polar wave brings, the highest frequency in any direction is 718 cm⁻¹, and that vibration's kinetic energy is 81% O and 17% Ti."]}, "run_times": {"this_calculation": ["Our DFT code, PBE+D3 DFPT Γ-point phonons, permittivity and Born charges with their ground state (7 atoms, 147 k-points, 256-point k-mesh for the field's response in a reduced basis): 1.7 min on 4 vCPUs (Intel Xeon)."]}}